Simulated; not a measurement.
{"formula": "Y8AuGe3Te4", "space_group": "R-3m", "property": "optical response and colour of a metal", "method": {"name": "r²SCAN+rVV10", "program": "dft", "known_error": "In our tests on 21 metals, its reflectance near 633 nm missed the measured one by 4 percentage points in the median, but by 19 to 28 in copper, TiN and AuAl₂, and in an earlier test by 38 in VN."}, "notes": ["The spectrum is that of independent particles, without local fields or spin–orbit coupling. The free electrons' damping isn't calculated, but taken as 0.1 eV. The transitions between bands are smeared by 0.1 eV, and their lifetimes, which would smooth peaks and dips, are left out.", "A reflectance is a flat surface's at normal incidence, and the colour is that of its mirror reflection in daylight. They and ε are means over polarisations. The film is free-standing and has that mean ε, and the sunlight is AM1.5G. The sphere is far smaller than the wavelength, and a value for a range is a mean over photon energy. The dip is the lowest clear local minimum from 390 to 750 nm, and its place is only rough.", "The lowest plasmon is taken as the first energy at which ε₁ rises through zero with an ε₂ under 2, or under 5 if that zero is sharp. The strongest peak of energy loss can lie far higher. Over 8 eV ε₁ often grazes zero, so the plasmon can be many eV wide, and another zero could have counted. Its energy hasn't been tested against measurement."], "structure": {"cell": {"a": 8.44, "c": 21.277}, "sites": [["Y", "6c", 0, 0, 0.2604], ["Y", "18h", 0.1634, 0.8366, 0.592], ["Au", "3a", 0, 0, 0], ["Ge", "9e", 0.5, 0, 0], ["Te", "3b", 0, 0, 0.5], ["Te", "9d", 0.5, 0, 0.5]], "relaxed_in": "r²SCAN+rVV10", "starting_structure": "a calculated one from the Alexandria database"}, "values": {"unscreened_plasma_energy_of_free_electrons_eV": 2.01, "least_unscreened_plasma_energy_over_polarisations_eV": 1.87, "polarisation_of_plasmon_and_onset": "along c", "lowest_plasmon_eV": 14.91, "interband_onset_eV": null, "reflectance_percent": {"450 nm": 35, "550 nm": 35, "633 nm": 37, "650 nm": 37}, "permittivity_at_633_nm": {"ε1": 6.5, "ε2": 10}, "dip_in_reflectance": {"wavelength_nm": 490, "reflectance_percent": 32}, "interband_ε2": {"0.5 eV": 27, "0.75 eV": 12, "1 eV": 12, "1.25 eV": 11, "1.5 eV": 9.6, "2 eV": 10, "3 eV": 9.0, "5 eV": 9.2}, "colour_CIELAB": {"L*": 66, "a*": 2, "b*": 1, "C*": 3}, "sunlight_absorbed_by_an_opaque_piece_percent": 62, "daylight_through_a_10_nm_film_percent": 42, "width_of_hyperbolic_range_eV": 0.0, "absorption_of_a_small_sphere_in_water_um2_per_um3": {"400 to 700 nm": 14, "700 to 1350 nm": 7.8}, "mean_interband_ε2_from_800_to_2500_nm": 13}, "ground_state": {"method": "r²SCAN+rVV10", "program": "dft", "energy_above_hull_meV_per_atom": 51, "magnetic_order": "none"}, "notes_on_the_results": {"notes": ["The free electrons' plasma energy is 2.01 eV (1.9 across c and 2.3 along c). The plasmon is given for light polarised along c, where the crystal conducts best. That polarisation's ε₁ first rises through zero at 0.81 eV, but with an ε₂ of 9.8 that is too damped to count as a plasmon. The lowest zero that is sharp, or has little loss, is the plasmon at 14.91 eV.", "For light polarised along c, the ε₂ of the transitions between bands is already over 1 at 0.3 eV, the lowest energy that is looked at, so no onset is given. A clear window, in which it stays under 1 just above the plasmon, is looked for only where the plasmon lies under 5 eV.", "The absorption of a small sphere of it in water has no strong, clear peak between 0.5 and 5 eV, but rises to 44 μm² per μm³ by 5 eV. The sphere's plasmon needs ε₁ near −3.5 and a small ε₂.", "From 5.41 eV to 6.08 eV, ε₁ is negative for one polarisation and positive for another. But to count as hyperbolic it has to be larger in size than ε₂ in both, and no such range is 0.05 eV wide. Within that stretch it comes nearest at 5.51 eV, where ε is −0.78 + 9.4i across c and 0.66 + 7.9i along c."]}, "run_times": {"this_property": ["r²SCAN+rVV10 single point with independent-particle optics (16 atoms, 5×5×5 k-mesh, 268 bands, k·p interpolation between the k-points): 74 s on 16 vCPUs (Intel Xeon)."]}}